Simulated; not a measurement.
{"formula": "Ac2ONF", "space_group": "P3m1", "property": "effective masses", "method": {"name": "r²SCAN without spin–orbit coupling or phonons, as the bare bands' conductivity masses, averaged over each edge's carriers at 300 K", "program": "The DFT code and BoltzTraP2 26.3.1", "known_error": "In our tests against HSE06 with spin–orbit coupling, r²SCAN's mean masses were 8% off for the electrons of 12 semiconductors and 13% off for the holes of nine, which were mostly too light."}, "notes": ["A carrier's mass is the harmonic mean over directions.", "The distance to the next band is the least at one k-point, among the states within 0.1 eV of the edge.", "Spin–orbit coupling on its heavy atoms can change the masses markedly.", "The remaining notes are on the crystal's structure and ground state.", "The gap in r²SCAN is typically 20 to 30% too narrow, by our tests.", "With spin–orbit coupling a gap in r²SCAN is usually too narrow, so it needn't be nearer the real one than the gap without."], "values": {"electron_mass_mₑ": 0.35, "electron_masses_by_direction_mₑ": {"in the ab plane": 0.34, "along c": 0.38}, "electron_density_of_states_mass_mₑ": 0.35, "effective_density_of_conduction_states_at_300_K_per_cm3": 5.1e+18, "conduction_bottom_at": "Γ", "distance_to_the_next_conduction_band_eV": 1.56, "hole_mass_mₑ": 2.8, "hole_masses_by_direction_mₑ": {"in the ab plane": 2.6, "along c": 3.3}, "hole_density_of_states_mass_mₑ": 4.9, "effective_density_of_valence_states_at_300_K_per_cm3": 2.7e+20, "valence_top_at": "H", "distance_to_the_next_valence_band_eV": 0.61}, "structure": {"cell": {"a": 4.241, "c": 6.146}, "sites": [["Ac", "1a", 0, 0, 0], ["Ac", "1b", "1/3", "2/3", 0.4825], ["O", "1a", 0, 0, 0.4168], ["N", "1b", "1/3", "2/3", 0.0893], ["F", "1c", "2/3", "1/3", 0.7134]], "relaxed_in": "r²SCAN", "starting_structure": "a calculated one from the Alexandria database"}, "ground_state": {"method": "r²SCAN", "program": "dft", "energy_above_hull_meV_per_atom": 16, "magnetic_order": "none"}, "run_times": {"this_property": ["r²SCAN single point with band energies, 5 runs (5 atoms, 108 k-points): from 11 s (bands at 74 k-points) to 47 s (bands at 320 k-points) on 4 vCPUs (Intel Xeon), summing to 2.8 min.", "BoltzTraP2, band interpolation and Boltzmann transport (5 atoms, 3 bands, 400 irreducible k-points): 7 s on 4 vCPUs (AMD EPYC).", "Together these used 12 vCPU-minutes."]}}